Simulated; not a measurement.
{"film": "TiSi2", "face": "C49-TiSi₂(021)", "precursor": "Ti(N(CH3)2)3Cp", "co_reactants": ["SiH3CH3"], "abbreviations": {"CpH": "cyclopentadiene, C5H6", "Cp": "cyclopentadienyl, C5H5"}, "about": "A calculated cycle of thermal atomic layer deposition (ALD), in growth on one face of the film itself, so it says nothing of nucleation on another material. Its values are calculated, and use a measurement only where they say so. The precursor and the process may never have been tried, and volatility wasn't calculated. * marks an adsorbed species, (g) a gas and (s) a solid. Formulas show which atoms are joined, and no multiple bonds.", "caveat": "In rev-vdW-DF2's tests of this slab with Cl, CO and an adatom, a finer k-mesh than the energies' moved an energy of adsorption by up to 0.010 eV (0.7%), a wider cell (where the site was the same) by 0.01 eV (0.8%), and more held layers by 0.04 eV (3.3%), where the percentages are of those energies' mean size. By rev-vdW-DF2's static energies this ending would take up more Si even at the film's Si-poor limit, so a lone fragment here binds to a face that would probably be partly covered. The solid TiSi2 of a cycle's reactions is the usual form, against which this one's static energy is -0.015 eV an atom in rev-vdW-DF2. The film is taken to be this form of the crystal, though it may grow in another, or be amorphous.", "series": ["Thermal ALD on C49-TiSi₂(021) with SiH3CH3, in which the metal's precursor changes", "Thermal ALD on C49-TiSi₂(021) from Ti(N(CH3)2)3Cp, in which the co-reactant changes", "Thermal ALD from Ti(N(CH3)2)3Cp and SiH3CH3, in which the film or its face changes"], "conditions": "Ti(N(CH3)2)3Cp at 10 Pa for 2 s, then SiH3CH3 at 100 Pa for 10 s, each followed by 5 s in vacuum.", "method": {"slab": "The slab was cut from the crystal at rev-vdW-DF2's lattice (a = 3.537, b = 13.585, c = 3.572 Å), and is 8.6 Å thick, with its lowest 56% of atoms held and Si outermost. In rev-vdW-DF2 it had the lowest surface energy, by only 0.1%, of 34 endings of 9 low-index faces that aren't polar, each in its smallest cell, at chemical potentials midway between those of the film's equilibria with its two neighbouring solids.", "dft": "Plane-wave PAW DFT in our DFT code. Each adsorbed fragment and each step was calculated alone on a slab about 11 to 14 Å wide. Learned potentials proposed poses and paths, and rev-vdW-DF2 gave the structures and the adsorbates' harmonic vibrations. r²SCAN+rVV10, optB88-vdW and RPBE are single points on those. optB88-vdW is close kin to rev-vdW-DF2, so their agreement shows little. RPBE has no dispersion, and can leave a molecule unbound on those structures, which acts as a false barrier to its landing, so its kinetics means little for bulky precursors.", "network": "The steps were listed by rule: the loss of each ligand, the scissions of small fragments, chosen transfers of H and of ligands, and the ways to volatile products. A step outside that list may be faster. A metal complex or silane that any of our cycles doses is taken only in the pose in which it lands, even where a step makes it on the face. Some have a form that is lower by 0.2 to about 2 eV, so such a step can be far too slow. A larger ligand breaks down only by the one or two routes that a rough search with the learned potential PET-MAD found easiest, and takes H in one order. That choice matters: for one Ru precursor, adding other cycles' carbon fragments cut the growth 7 to 600 times, and the precursor's own deposition thousands of times.", "rates": "Harmonic transition-state theory, on the adsorbates' own modes less a saddle's lowest, with those under 50 cm⁻¹ raised to that, and ideal gases with their full entropy. There's no tunnelling, and equivalent paths count once. Diffusion and a molecule's landing in its adsorbed state are assumed to have no barrier. An atom joins or leaves a solid, with no barrier, as a bare adatom. On a flat face a lone one usually lies well above the solid, so the last ligand may leave more easily at a real step or island. A metal atom can also do so with one of the face's O, as at a kink, and in a further run with one halogen. Either can give etching, which may or may not be real. Where DFT's layers of a compound film's own elements, or of Al or Zn, gather into islands, atoms also pass straight between those and the solids, which can speed etching as well as growth, though a step's values are a lone adatom's. Other atoms first have to leave theirs.", "simulation": "Our own mean-field rate equations, with 15 sites a nm² and nothing fitted to measurements, ran from the clean face for up to 100 cycles. Residues can go on building up for thousands, so even a growth that isn't marked as still changing may later fall, or stop. By-products never return, one with a metal, Si or B but no C or H leaves no faster than its vapour pressure in that functional allows (where it isn't also a reactant, and the calculated solids and 100 Pa of O2 can make it up; RPBE's is often many powers of ten above the others', and can give false etching), and the face keeps its structure. In a cycle, residues stay on top and block the face, and a solid that their chemical potentials favour is only noted. The precursor was also run by itself, on the steps that all its cycles on this face share, and once more with its metal's carbides, nitrides, oxides and phosphides free to grow and one atomic layer of the film within reach. Any carbon of its own can also become graphite, with no barrier, in a third such run, and in no other. In those three its own O, and its N except on a nitride, are crowded as its other fragments are. No other solid has a surface of its own, so the model can miss the growth of an oxide that ends a real window. The cycles ended sooner only where they repeated exactly, or were very slow to integrate. Any others are marked as still changing if their deposit varied by over 5% plus 0.005 atoms a nm² in the last 30, unless they swing. A swing's mean can depend on the time steps. The metal and each calculated compound of the film's two elements can grow, with no barrier to nucleation or to mixing, though a bare metal atom reaches a compound only through its pure solid, and one atomic layer of the earlier film can react in each cycle, or in the whole of a reactant's run by itself. Many windows rest on that depth. Si or B that nothing takes up stays adsorbed, so its dose limits itself by assumption. Bare foreign adatoms that are under 1e-20 a site name no solid, unless the face also holds islands of them, or bare carbon chains.", "crowding": "A fragment's binding weakens as in DFT's layers of it, or of one with the same two or more atoms other than H, and steeply beyond the densest, which a small cell can make too sharp for a large ligand. Any other, and NH3, is raised by the layer's spreading pressure times its van der Waals footprint, and if it's volatile by at most its binding. Any attraction in DFT's layers is left out, unless single atoms gather into islands. A gas with a calculated vapour pressure counts as volatile above 1e-4 Pa, a sharp switch that can itself start or stop the growth. Only this cycle's own layers lend their curves, so another cycle on this face may crowd the same fragment differently. A molecule that may lie on top of the layer takes almost no room, so one that evaporates slowly can pile up past a layer. A metal complex's saddle is raised as its reactants are, and any other by the mean of its two sides. There are no hydrogen bonds between unlike species, so NH3 and H2O are hindered too much. In 5678 of our rev-vdW-DF2 calculations of a fragment or a saddle in a layer of another, made after this rule was chosen, the mean rise was 0.52 eV, and 0.80 eV by this rule, whose mean error was 0.50 eV (77% of the rises' mean size). 40% of those layers were of O, CO, Cl or F, and 75% on pure metals. A full layer can jam, since a step's products need their whole size in it, which can give a false lack of growth. Growth can be very sensitive to those sizes: making one residue 7% smaller cut one cycle's a hundredfold, and giving fragments that differ only in H their own sizes, in place of one, moved some onsets by over 200 K, in several functionals alike. The model also assumes that H crowds only H, that bare metal atoms crowd only each other, that a co-reactant's own O, N, halogen, Si, B, Al or Zn species crowd only each other (but for O beside a halide or oxide precursor), and that all the rest crowd each other. In DFT's layers those groups do crowd each other. The assumption stands in for a real layer's defects and for reactions on top of it, so the groups' amounts can add up to more than a real face holds. One further run has a single group. Where a layer was calculated in two cells, and its lone fragment binds more strongly in the wider one than in the narrower, that gain is left out, as is any smaller repulsion."}, "checks_against_measurements": ["This model missed our pass mark against published processes (70% of each outcome right, and temperatures within 50 K, better than guessing their median and 75% in order). So did an earlier version, whose cases guided its changes. It ran at its own doses, on flat faces, and is fitted to no case, but wasn't built blind to any. Growth counted, self-limited or not, at any temperature that the paper tried, unless one foreign solid stayed favoured. The figures are rev-vdW-DF2's. Its new cases are too few for a pass. Of 6 processes that grew the metal, it grew it in 3, but all of those are just old cases with one more dose. In 6 that grew an oxide or a nitride, it grew no metal, but nothing else either. For 7 precursors, its temperatures of decomposition were a mean 219 K from the published ones (42% of the absolute temperature; +162 K with its sign), or 120 K (23%; +40 K) if their carbon can become graphite, against 85 K for guessing their median. Many of the published ones are only upper bounds, and one is disputed. On the old cases, which are no test of the changes, it grew the metal in 19 of the 24 that did (RPBE in 4, and rev-vdW-DF2 in 2 if every adsorbate crowds every other), and wrongly in 3 of the 11 that didn't. It was off by 78 K (16%; +58 K) in 18 lowest reported temperatures of growth, against 47 K for guessing, and by 267 K (50%; +255 K) in 8 of decomposition, or 126 K (24%; +37 K) with graphite, against 86 K. Temperatures outside 50 to 650 °C count as those ends, and without graphite 9 of the 15 precursors didn't decompose below 650 °C. Most of the processes that grew the metal burn the ligands of Ru, Rh or Ir, and none confirms the model's growth from a chloride, or of a silicide or an aluminide.", "The model also missed our pass mark on published processes for Co, Cu, Ni, Pt, W and four nitrides, with no silicide or aluminide among them. They were listed beforehand, but the model was then changed after runs on closely related cycles, and a few weren't calculated. In rev-vdW-DF2 it grew the metal in 13 of 15 that did (7 if every adsorbate crowds every other, and 4 in RPBE), though two of those were only a Cu precursor's own decomposition. The count stayed at 13 until more of nitrogen's steps were added, which made it 14, but that came after these results had been seen, so the gain is no test. It grew the metal in just 2 of 12 more that had been set aside as poorer tests. It grew a conducting nitride in 2 of 10 that did, and only from 450 °C. Of 28 that gave an oxide, another nitride or nothing, it wrongly grew the conductor in 11 (4 with that crowding), and nothing in 14. With O₂ or O₃ as the only co-reactant, all 12 processes of Co, Cu, Ni and W really gave oxides, but it gave the metal in 7. It was off by a mean 122 K (23% of the absolute temperature; +89 K with its sign) in 11 lowest reported temperatures of growth, most of all on the nitrides, against 79 K for guessing their median. In 11 temperatures of decomposition, many only bounds and none on Cu or Ni, it was off by 264 K (51%; +264 K), or 135 K (26%; +84 K) with graphite, against 66 K. Those figures count as 650 °C the 2 that didn't grow below that, and the 7 that didn't decompose (1 with graphite).", "Against the tabulated enthalpies of 26 whole reactions of 12 precursors (halides, carbonyls and RuO₄), for each molecule of precursor, the mean absolute error was 1.57 eV (47% of the mean size) in rev-vdW-DF2, 1.59 (47%) in r²SCAN+rVV10, 1.94 (57%) in optB88-vdW and 1.76 (52%) in RPBE. Every one was too far uphill in every method, so the methods' spread doesn't show this error. VASP repeated three of them in all but RPBE, and was a further 0.05 to 0.36 eV uphill (2% to 13% of the error). In rev-vdW-DF2, 93 differences between them of over 0.3 eV (5.1 on average) were 15% off, and 95% had the right sign. So rev-vdW-DF2 missed our pass mark (0.5 eV and 15%). For 3 that burn two precursors' ligands, the mean absolute error was 5.53 eV (8.9% of the mean size) in rev-vdW-DF2, 4.46 (7.1%) in r²SCAN+rVV10, 5.67 (9.1%) in optB88-vdW and 4.88 (7.8%) in RPBE. So rev-vdW-DF2 missed our pass mark (the same).", "Against 15 barriers of small molecules on Ru, Rh, Ir and NiAl, derived from measurements (three are those of functionals that match molecular beams, one of them RPBE), the mean absolute error was 0.41 eV (46% of the mean size) in rev-vdW-DF2, 0.50 (55%) in r²SCAN+rVV10, 0.35 (39%) in optB88-vdW and 0.16 (18%) in RPBE. On average rev-vdW-DF2 put the 7 from the gas 0.56 eV (77%) too low, the 5 splittings on the surface 0.29 eV (31%) too low and the 3 recombinations 0.28 eV (22%) too high. In rev-vdW-DF2, 29 differences between them of over 0.2 eV (0.87 on average) were 58% off, and 86% had the right sign. So rev-vdW-DF2 missed our pass mark (0.2 eV and 25%, with differences under 50% off and 85% right in sign). RPBE met it. Trends between faces are barely tested. No measured case had a halogen, a precursor or a large ligand, or was on Mo or a silicide.", "Against 9 binding energies of H, O and small molecules on Ru, Rh and Ir, derived from measurements, the mean absolute error was 0.33 eV (29% of the mean size) in rev-vdW-DF2, 0.49 (43%) in r²SCAN+rVV10, 0.33 (29%) in optB88-vdW and 0.29 (25%) in RPBE. In rev-vdW-DF2, all of them were too strong. RPBE's error is mostly that of NH₃ and two alkanes, which it binds too weakly or not at all. In rev-vdW-DF2, 7 differences between them of over 0.2 eV (0.61 on average) were 25% off, and 100% had the right sign. So rev-vdW-DF2 missed our pass mark (0.2 eV and 25%, with differences under 50% off and 85% right in sign). Trends between faces are barely tested. No measured case had a halogen, a precursor or a large ligand, or was on Mo or a compound."], "this_network": {"fragments": 104, "steps": {"with a saddle": 147, "with no saddle on their lowest proposed path": 3, "with an estimated top": 4}, "layers": 18}, "how_steps_are_given": "Each functional's list is the reaction energy and the barrier (electronic, in eV), and log10 of the rate constant per second at 200, 300 and 400 °C. All are for the bare face, and count from reactants that lie apart, so crowding changes them. A rate is the constant times each reactant's coverage, and a landing's is for one site at its dose's pressure. The bonds and the prefactor are rev-vdW-DF2's, and the prefactor goes with the electronic barrier at 300 °C. The lists of fastest steps rank only scissions, chosen transfers and desorption, and not additions or most other reverse steps, which may be faster.", "cycle": {"simulation": "rev-vdW-DF2's at 400 °C", "outcome": "no growth of TiSi2, with solid SiC favoured", "route": "A closed route for one unit of film, which doesn't run at any useful rate. It's pieced together from the commonest steps in any of that simulation's cycles, with a preference for taking up a co-reactant and for ordinary by-products.", "net": {"reaction": "Ti(N(CH3)2)3Cp(g) + 2 SiH3CH3(g) → TiSi2(s) + 3 CH3NCH2(g) + 7/3 CH3CCH(g) + 16/3 H2(g)", "electronic energy, and free energy at 200, 300 and 400 °C with each gas at 1 bar, in eV": {"rev-vdW-DF2": [8.67, 2.64, 1.58, 0.51], "r²SCAN+rVV10": [9.64, 3.61, 2.55, 1.48], "optB88-vdW": [9.05, 3.03, 1.96, 0.89], "RPBE": [7.51, 1.48, 0.42, -0.65]}, "agreement": "The functionals agree on the sign at 300 °C, where they differ by up to 2.13 eV, or 131% of its mean size.", "by_other_methods": {"about": "Enthalpy at 298 K, partly from measurement. The gases and the solid's free atoms are in each method, in Gaussians, with rev-vdW-DF2's vibrations. The atoms condense by their elements' measured enthalpies of sublimation (CRC Handbook, 2000), and a compound forms from its elements in rev-vdW-DF2. It has no spin–orbit coupling, whose lowering of a heavy atom would put deposition further downhill. No rate or simulation uses it. Against the tabulated enthalpies of 12 reductions of gaseous halides and oxides by H₂, the mean absolute error was 0.46 eV (20% of the mean size) in ωB97M-V, 0.55 (23%) in ωB97M(2) and 0.35 (15%) in CCSD(T). So ωB97M-V missed our pass mark (0.5 eV and 15%). On the 26 reactions by which the slabs' methods were checked, the mean absolute error was 0.72 eV (21% of the mean size) in ωB97M-V, 0.85 (25%) in ωB97M(2) and 0.32 (9.4%) in CCSD(T). On the 3 that burn ligands, the mean absolute error was 1.68 eV (2.7% of the mean size) in ωB97M-V, 1.68 (2.7%) in ωB97M(2) and 0.32 (2.1%) in CCSD(T) (on the 1 that gave a value). No scored case had Rh or Ir.", "enthalpy_at_25_°C_eV": {"CCSD(T)": 7.61, "ωB97M-V": 7.29, "ωB97M(2)": 7.73}}}, "doses": [{"dose": "Ti(N(CH3)2)3Cp", "sum": "Ti(N(CH3)2)3Cp(g) → Ti(cyclo[CCHCHCHCH])* + 3 CH3NCH2(g) + 2 H2(g)", "steps": [{"step": "Ti(N(CH3)2)3Cp(g) → Ti(N(CH3)2)3(Cp)*", "rev-vdW-DF2": [-1.23, 0.0, 3.7, 3.7, 3.6], "r²SCAN+rVV10": [-1.4, 0.0, 3.7, 3.7, 3.6], "optB88-vdW": [-1.35, 0.0, 3.7, 3.7, 3.6], "RPBE": [0.46, 0.46, -10.0, -8.8, -8.0]}, {"step": "Ti(N(CH3)2)3(Cp)* → Ti(CH3NCH2)(N(CH3)2)2(Cp)* + H*", "rev-vdW-DF2": [-0.31, 0.89, 6.8, 8.2, 9.2], "r²SCAN+rVV10": [-0.43, 0.94, 6.3, 7.8, 8.8], "optB88-vdW": [-0.25, 0.89, 6.7, 8.1, 9.2], "RPBE": [0.13, 0.41, 11.9, 12.1, 12.1], "bonds_at_the_saddle": "C–H 1.53 Å", "log10_prefactor": 16.0}, {"step": "Ti(CH3NCH2)(N(CH3)2)2(Cp)* → Ti(N(CH3)2)2(Cp)* + CH3NCH2*", "rev-vdW-DF2": [-0.91, 0.98, 1.7, 3.6, 4.9], "r²SCAN+rVV10": [-1.0, 0.79, 3.7, 5.2, 6.3], "optB88-vdW": [-0.74, 1.02, 1.2, 3.2, 4.5], "RPBE": [-0.28, 1.25, -1.1, 1.2, 2.9], "bonds_at_the_saddle": "Ti–N 3.39 Å", "log10_prefactor": 12.2}, {"step": "Ti(N(CH3)2)2(Cp)* → Ti(N(CH3)2)(Cp)* + N(CH3)2*", "rev-vdW-DF2": [-0.89, 0.16, 11.0, 11.2, 11.5], "r²SCAN+rVV10": [-0.89, 0.21, 10.5, 10.8, 11.1], "optB88-vdW": [-0.83, 0.13, 11.3, 11.5, 11.7], "RPBE": [-0.87, 0.04, 12.3, 12.3, 12.4], "bonds_at_the_saddle": "Ti–N 2.63 Å", "log10_prefactor": 12.7}, {"step": "Ti(N(CH3)2)(Cp)* → Ti(Cp)* + N(CH3)2*", "note": "Its lowest proposed path had no saddle. Any further barrier is the height of a pose on that path over the lowest one.", "rev-vdW-DF2": [-0.87, 0.2, 11.8, 12.2, 12.6], "r²SCAN+rVV10": [-0.88, 0.1, 12.9, 13.1, 13.1], "optB88-vdW": [-0.81, 0.17, 12.2, 12.5, 12.8], "RPBE": [-0.98, 0.0, 13.0, 13.1, 13.1], "log10_prefactor": 14.0}, {"step": "Ti(Cp)* → Ti(cyclo[CCHCHCHCH])* + H*", "rev-vdW-DF2": [0.31, 2.03, -7.3, -3.8, -1.4], "r²SCAN+rVV10": [0.26, 2.1, -8.0, -4.4, -1.9], "optB88-vdW": [0.38, 2.15, -8.5, -4.8, -2.2], "RPBE": [0.7, 2.28, -10.0, -6.1, -3.3], "bonds_at_the_saddle": "C–H 1.65 Å", "log10_prefactor": 14.0}, {"step": "N(CH3)2* → CH3NCH2* + H*", "times": "2", "rev-vdW-DF2": [0.35, 1.37, -0.1, 2.2, 3.8], "r²SCAN+rVV10": [0.28, -0.9, 1.5, 3.2], "optB88-vdW": [0.37, 1.43, -0.6, 1.8, 3.4], "RPBE": [0.43, 1.5, -1.4, 1.1, 2.9], "bonds_at_the_saddle": "C–H 1.55 Å", "log10_prefactor": 14.3}, {"step": "CH3NCH2* → CH3NCH2(g)", "times": "3", "rev-vdW-DF2": [1.69, 1.69, 0.9, 3.8, 5.9], "r²SCAN+rVV10": [1.88, 1.88, -1.1, 2.2, 4.5], "optB88-vdW": [1.67, 1.67, 1.1, 4.0, 6.1], "RPBE": [0.7, 0.7, 11.4, 12.5, 13.1], "log10_prefactor": 18.7}, {"step": "2 H* → H2*", "times": "2", "note": "Its top is the highest of several saddles.", "rev-vdW-DF2": [0.77, 0.95, 3.6, 5.5, 6.8], "r²SCAN+rVV10": [0.99, 1.16, 1.5, 3.7, 5.3], "optB88-vdW": [0.72, 0.92, 4.0, 5.9, 7.1], "RPBE": [0.57, 0.84, 4.9, 6.5, 7.7], "bonds_at_the_saddle": "H–H 0.77 Å", "log10_prefactor": 13.9}, {"step": "H2* → H2(g)", "times": "2", "rev-vdW-DF2": [0.05, 0.05, 11.1, 11.0, 11.0], "r²SCAN+rVV10": [0.04, 0.04, 11.2, 11.1, 11.0], "optB88-vdW": [0.06, 0.06, 11.0, 10.9, 10.9], "RPBE": [-0.01, 0.0, 11.7, 11.5, 11.4], "log10_prefactor": 11.5}]}, {"dose": "SiH3CH3", "sum": "Ti(cyclo[CCHCHCHCH])* + 2 SiH3CH3(g) → TiSi2(s) + 7/3 CH3CCH(g) + 10/3 H2(g)", "steps": [{"step": "Ti(cyclo[CCHCHCHCH])* → Ti* + cyclo[CCHCHCHCH]*", "rev-vdW-DF2": [1.42, 2.31, -10.9, -6.7, -3.7], "r²SCAN+rVV10": [1.44, 2.4, -11.9, -7.4, -4.3], "optB88-vdW": [1.49, 2.24, -10.2, -6.1, -3.2], "RPBE": [1.65, 2.0, -7.6, -4.0, -1.4], "bonds_at_the_saddle": "Ti–C 3.13 Å", "log10_prefactor": 13.6}, {"step": "cyclo[CCHCHCHCH]* → cyclo[CCCHCHCH]* + H*", "rev-vdW-DF2": [-0.4, 0.26, 11.3, 11.6, 11.8], "r²SCAN+rVV10": [-0.45, 0.28, 11.0, 11.4, 11.7], "optB88-vdW": [-0.4, 0.26, 11.3, 11.6, 11.9], "RPBE": [-0.39, 0.07, 13.0, 13.1, 13.1], "bonds_at_the_saddle": "C–H 1.54 Å", "log10_prefactor": 13.9}, {"step": "cyclo[CCCHCHCH]* → CCHCHCHC*", "rev-vdW-DF2": [0.38, 1.5, -1.7, 1.1, 3.0], "r²SCAN+rVV10": [0.32, 1.6, -2.7, 0.2, 2.3], "optB88-vdW": [0.31, 1.4, -0.6, 2.0, 3.8], "RPBE": [0.23, 1.25, 1.0, 3.3, 4.9], "bonds_at_the_saddle": "C–C 1.97 Å", "log10_prefactor": 14.3}, {"step": "CCHCHCHC* → CHCHCHC* + C*", "rev-vdW-DF2": [-0.29, 1.02, 2.1, 4.0, 5.4], "r²SCAN+rVV10": [-0.24, 1.11, 1.2, 3.2, 4.7], "optB88-vdW": [-0.28, 0.94, 3.0, 4.7, 6.0], "RPBE": [0.06, 1.01, 2.2, 4.1, 5.4], "bonds_at_the_saddle": "C–C 2.16 Å", "log10_prefactor": 13.0}, {"step": "CHCHCHC* → CCHCHC* + H*", "rev-vdW-DF2": [0.05, 0.71, 7.0, 8.0, 8.8], "r²SCAN+rVV10": [-0.16, 0.75, 6.5, 7.7, 8.5], "optB88-vdW": [0.01, 0.76, 6.4, 7.5, 8.4], "RPBE": [-0.06, 0.76, 6.4, 7.6, 8.4], "bonds_at_the_saddle": "C–H 1.63 Å", "log10_prefactor": 14.3}, {"step": "CCHCHC* → CHCHC* + C*", "rev-vdW-DF2": [-0.46, 1.37, -1.1, 1.4, 3.2], "r²SCAN+rVV10": [-0.46, 1.48, -2.2, 0.5, 2.4], "optB88-vdW": [-0.51, 1.33, -0.6, 1.8, 3.5], "RPBE": [-0.29, 1.39, -1.3, 1.2, 3.0], "bonds_at_the_saddle": "C–C 2.14 Å", "log10_prefactor": 13.5}, {"step": "SiH3CH3(g) → SiH3CH3*", "times": "2", "rev-vdW-DF2": [-0.33, 0.0, 5.1, 5.0, 4.9], "r²SCAN+rVV10": [-0.33, 0.0, 5.1, 5.0, 4.9], "optB88-vdW": [-0.35, 0.0, 5.1, 5.0, 5.0], "RPBE": [0.3, 0.3, -1.1, -0.4, 0.2]}, {"step": "SiH3CH3* → SiH2CH3* + H*", "times": "2", "note": "Its top is the highest of several saddles.", "rev-vdW-DF2": [-1.14, 0.06, 11.8, 11.8, 11.8], "r²SCAN+rVV10": [-1.33, 0.0, 12.8, 12.6, 12.5], "optB88-vdW": [-1.06, 0.17, 10.6, 10.8, 10.9], "RPBE": [-1.01, 0.19, 10.4, 10.6, 10.8], "bonds_at_the_saddle": "Si–H 1.90 Å", "log10_prefactor": 12.3}, {"step": "SiH2CH3* → SiHCH3* + H*", "times": "2", "rev-vdW-DF2": [-0.07, 0.38, 9.5, 10.1, 10.5], "r²SCAN+rVV10": [-0.2, 0.41, 9.1, 9.8, 10.2], "optB88-vdW": [0.02, 0.47, 8.5, 9.2, 9.8], "RPBE": [-0.02, 0.46, 8.7, 9.4, 9.9], "bonds_at_the_saddle": "Si–H 1.83 Å", "log10_prefactor": 13.4}, {"step": "CHCHC* → CHCC* + H*", "rev-vdW-DF2": [0.44, 1.53, -1.4, 1.2, 3.0], "r²SCAN+rVV10": [0.39, 1.6, -2.2, 0.5, 2.4], "optB88-vdW": [0.44, 1.59, -2.0, 0.7, 2.6], "RPBE": [0.52, 1.63, -2.5, 0.3, 2.2], "bonds_at_the_saddle": "C–H 1.34 Å", "log10_prefactor": 14.6}, {"step": "SiHCH3* → SiCH3* + H*", "times": "2", "rev-vdW-DF2": [-0.45, 0.24, 11.6, 12.0, 12.3], "r²SCAN+rVV10": [-0.46, 0.37, 10.2, 10.9, 11.3], "optB88-vdW": [-0.38, 0.32, 10.7, 11.3, 11.6], "RPBE": [-0.47, 0.24, 11.7, 12.0, 12.3], "bonds_at_the_saddle": "Si–H 2.17 Å", "log10_prefactor": 14.1}, {"step": "SiCH3* → CH3* + Si*", "times": "2", "rev-vdW-DF2": [0.03, 1.55, -3.1, -0.3, 1.7], "r²SCAN+rVV10": [-0.02, 1.71, -4.7, -1.6, 0.6], "optB88-vdW": [-0.01, 1.57, -3.4, -0.5, 1.6], "RPBE": [0.24, 1.6, -3.6, -0.7, 1.4], "bonds_at_the_saddle": "C–Si 2.29 Å", "log10_prefactor": 13.4}, {"step": "CH3* → CH2* + H*", "times": "2", "rev-vdW-DF2": [0.42, 0.92, 4.4, 5.9, 6.9], "r²SCAN+rVV10": [0.42, 1.0, 3.5, 5.1, 6.3], "optB88-vdW": [0.41, 0.94, 4.1, 5.7, 6.7], "RPBE": [0.51, 1.01, 3.4, 5.1, 6.2], "bonds_at_the_saddle": "C–H 1.79 Å", "log10_prefactor": 13.9}, {"step": "CH2* → CH* + H*", "times": "2", "rev-vdW-DF2": [-0.33, 0.75, 6.2, 7.3, 8.2], "r²SCAN+rVV10": [-0.45, 0.84, 5.2, 6.6, 7.5], "optB88-vdW": [-0.29, 0.82, 5.4, 6.8, 7.7], "RPBE": [-0.23, 0.87, 4.9, 6.3, 7.3], "bonds_at_the_saddle": "C–H 1.64 Å", "log10_prefactor": 14.0}, {"step": "CH* + C* → CHC*", "times": "2/3", "rev-vdW-DF2": [0.67, 1.46, -2.6, 0.1, 2.0], "r²SCAN+rVV10": [0.9, 1.62, -4.4, -1.4, 0.7], "optB88-vdW": [0.71, 1.52, -3.3, -0.5, 1.5], "RPBE": [0.62, 1.4, -2.0, 0.6, 2.4], "bonds_at_the_saddle": "C–C 1.98 Å", "log10_prefactor": 12.9}, {"step": "CHC* → C2* + H*", "times": "2/3", "rev-vdW-DF2": [0.37, 1.25, 1.1, 3.2, 4.7], "r²SCAN+rVV10": [0.26, 1.29, 0.8, 2.9, 4.5], "optB88-vdW": [0.4, 1.29, 0.8, 2.9, 4.5], "RPBE": [0.35, 1.34, 0.1, 2.4, 4.0], "bonds_at_the_saddle": "C–H 1.50 Å", "log10_prefactor": 14.2}, {"step": "2 C* → C2*", "times": "2/3", "rev-vdW-DF2": [0.84, 1.72, -5.1, -1.9, 0.3], "r²SCAN+rVV10": [0.97, 1.95, -7.5, -3.9, -1.4], "optB88-vdW": [0.97, 1.79, -5.8, -2.5, -0.2], "RPBE": [0.67, 1.69, -4.8, -1.6, 0.5], "bonds_at_the_saddle": "C–C 1.94 Å", "log10_prefactor": 13.2}, {"step": "C2* + CH* → CHCC*", "times": "4/3", "rev-vdW-DF2": [-0.15, 1.34, -1.1, 1.4, 3.2], "r²SCAN+rVV10": [-0.05, 1.63, -4.2, -1.2, 1.0], "optB88-vdW": [-0.21, 1.31, -0.7, 1.7, 3.4], "RPBE": [-0.09, 1.5, -2.8, 0.0, 1.9], "bonds_at_the_saddle": "C–C 2.12 Å", "log10_prefactor": 13.2}, {"step": "CHCC* + H* → CH2CC*", "times": "7/3", "rev-vdW-DF2": [0.19, 1.11, 1.7, 3.7, 5.1], "r²SCAN+rVV10": [0.24, 1.19, 0.9, 3.0, 4.5], "optB88-vdW": [0.18, 1.13, 1.5, 3.5, 4.9], "RPBE": [0.06, 1.05, 2.3, 4.2, 5.5], "bonds_at_the_saddle": "C–H 1.59 Å", "log10_prefactor": 13.5}, {"step": "CH2CC* + H* → CH3CC*", "times": "7/3", "rev-vdW-DF2": [-0.23, 0.86, 3.5, 5.1, 6.1], "r²SCAN+rVV10": [-0.08, 1.06, 1.4, 3.3, 4.6], "optB88-vdW": [-0.23, 0.93, 2.8, 4.5, 5.7], "RPBE": [-0.37, 0.95, 2.6, 4.3, 5.5], "bonds_at_the_saddle": "C–H 1.61 Å", "log10_prefactor": 12.6}, {"step": "CH3CC* + H* → CH3CCH*", "times": "7/3", "rev-vdW-DF2": [-0.02, 0.44, 8.3, 9.1, 9.7], "r²SCAN+rVV10": [-0.08, 0.49, 7.8, 8.7, 9.3], "optB88-vdW": [-0.04, 0.48, 7.9, 8.8, 9.4], "RPBE": [-0.19, 0.45, 8.2, 9.0, 9.6], "bonds_at_the_saddle": "C–H 1.54 Å", "log10_prefactor": 13.0}, {"step": "CH3CCH* → CH3CCH(g)", "times": "7/3", "rev-vdW-DF2": [2.24, 2.24, -5.2, -1.2, 1.6], "r²SCAN+rVV10": [2.43, 2.43, -7.2, -2.9, 0.2], "optB88-vdW": [2.18, 2.18, -4.5, -0.6, 2.1], "RPBE": [1.4, 1.4, 3.7, 6.1, 7.8], "log10_prefactor": 18.5}, {"step": "2 H* → H2*", "times": "10/3", "values": "as above"}, {"step": "H2* → H2(g)", "times": "10/3", "values": "as above"}, {"step": "Ti* → Ti(s)", "reaction_energy_eV": {"rev-vdW-DF2": 0.47, "r²SCAN+rVV10": 0.6, "optB88-vdW": 0.43, "RPBE": 0.49}}, {"step": "1/2 Ti(s) + Si* → 1/2 TiSi2(s)", "times": "2", "reaction_energy_eV": {"rev-vdW-DF2": -0.81, "r²SCAN+rVV10": -0.82, "optB88-vdW": -0.71, "RPBE": -0.78}}]}]}, "competing_reactions": {"fastest_steps_of_each_reactant_and_ligand": {"Ti(N(CH3)2)3(Cp)*": [{"step": "Ti(N(CH3)2)3(Cp)* → Ti(N(CH3)2)3Cp(g)", "rev-vdW-DF2": [1.23, 1.23, 8.7, 10.7, 12.1], "r²SCAN+rVV10": [1.4, 1.4, 6.9, 9.2, 10.9], "optB88-vdW": [1.35, 1.35, 7.4, 9.7, 11.2], "RPBE": [-0.46, 0.0, 13.0, 13.1, 13.1], "log10_prefactor": 21.5}, {"step": "Ti(N(CH3)2)3(Cp)* → Ti(CH3NCH2)(N(CH3)2)2(Cp)* + H*", "values": "as above"}, {"step": "Ti(N(CH3)2)3(Cp)* → Ti(cyclo[CCHCHCHCH])(N(CH3)2)3* + H*", "rev-vdW-DF2": [-0.51, 0.82, 5.5, 6.8, 7.7], "r²SCAN+rVV10": [-0.7, 0.76, 6.1, 7.3, 8.1], "optB88-vdW": [-0.4, 0.95, 4.2, 5.7, 6.7], "RPBE": [0.22, 1.49, -1.6, 0.9, 2.7], "bonds_at_the_saddle": "C–H 1.43 Å", "log10_prefactor": 14.0}], "SiH3CH3*": [{"step": "SiH3CH3* → SiH3CH3(g)", "rev-vdW-DF2": [0.33, 0.33, 12.5, 12.9, 13.1], "r²SCAN+rVV10": [0.33, 0.33, 12.5, 13.0, 13.1], "optB88-vdW": [0.35, 0.35, 12.3, 12.8, 13.1], "RPBE": [-0.3, 0.0, 13.0, 13.1, 13.1], "log10_prefactor": 15.8}, {"step": "SiH3CH3* → SiH2CH3* + H*", "values": "as above"}, {"step": "SiH3CH3* → SiH3* + CH3*", "rev-vdW-DF2": [-1.11, -3.2, -0.6, 1.2], "r²SCAN+rVV10": [-1.31, 1.51, -3.8, -1.1, 0.8], "optB88-vdW": [-1.02, 1.56, -4.3, -1.5, 0.5], "RPBE": [-0.85, 1.64, -5.2, -2.2, -0.2], "bonds_at_the_saddle": "C–Si 2.29 Å", "log10_prefactor": 12.2}], "N(CH3)2*": [{"step": "N(CH3)2* → CH3NCH2* + H*", "values": "as above"}], "(Cp)*": [{"step": "(Cp)* → cyclo[CCHCHCHCH]* + H*", "rev-vdW-DF2": [-0.24, 0.86, 5.6, 7.0, 7.9], "r²SCAN+rVV10": [-0.32, 0.94, 4.7, 6.2, 7.3], "optB88-vdW": [-0.09, 0.89, 5.3, 6.7, 7.7], "RPBE": [0.19, 0.8, 6.3, 7.5, 8.4], "bonds_at_the_saddle": "C–H 1.65 Å", "log10_prefactor": 14.5}, {"step": "(Cp)* → CHCHCHCHCH*", "rev-vdW-DF2": [-0.21, 0.87, 4.2, 5.6, 6.6], "r²SCAN+rVV10": [-0.2, 0.88, 4.1, 5.5, 6.5], "optB88-vdW": [-0.12, 0.97, 3.1, 4.7, 5.9], "RPBE": [0.16, 1.16, 1.1, 3.1, 4.4], "bonds_at_the_saddle": "C–C 2.21 Å", "log10_prefactor": 13.3}]}, "the_precursor_alone": {"about": "One dose and purge of the precursor on the clean face at 400 °C, in rev-vdW-DF2's simulation.", "gases_given_off_less_taken_up_per_nm2": {"H2(g)": 3.0, "Ti(N(CH3)2)3Cp(g)": -0.33}, "left_on_each_nm2": {"Si*": 3.8, "C*": 2.1, "N*": 0.99, "Ti(Cp)*": 0.23, "Ti(cyclo[CCHCHCHCH])*": 0.084}, "one_of_its_routes": "Ti(N(CH3)2)3Cp(g) → Ti(Cp)* + 9 H2(g) + 6 C* + 3 N*", "steps": [{"step": "Ti(N(CH3)2)3Cp(g) → Ti(N(CH3)2)3(Cp)*", "values": "as above"}, {"step": "Ti(N(CH3)2)3(Cp)* → Ti(CH3NCH2)(N(CH3)2)2(Cp)* + H*", "values": "as above"}, {"step": "Ti(CH3NCH2)(N(CH3)2)2(Cp)* → Ti(N(CH3)2)2(Cp)* + CH3NCH2*", "values": "as above"}, {"step": "Ti(N(CH3)2)2(Cp)* → Ti(N(CH3)2)(Cp)* + N(CH3)2*", "values": "as above"}, {"step": "Ti(N(CH3)2)(Cp)* → Ti(Cp)* + N(CH3)2*", "values": "as above"}, {"step": "N(CH3)2* → CH3NCH2* + H*", "times": "2", "values": "as above"}, {"step": "CH3NCH2* → CH3NCH* + H*", "times": "3", "rev-vdW-DF2": [-0.12, 0.59, 8.3, 9.2, 9.8], "r²SCAN+rVV10": [-0.13, 0.67, 7.5, 8.5, 9.2], "optB88-vdW": [-0.13, 0.66, 7.6, 8.5, 9.2], "RPBE": [-0.18, 0.76, 6.5, 7.6, 8.5], "bonds_at_the_saddle": "C–H 1.59 Å", "log10_prefactor": 14.3}, {"step": "CH3NCH* → CH3NC* + H*", "times": "3", "rev-vdW-DF2": [0.24, 0.67, 6.9, 7.9, 8.6], "r²SCAN+rVV10": [0.28, 0.76, 5.9, 7.1, 7.9], "optB88-vdW": [0.31, 0.77, 5.9, 7.1, 7.9], "RPBE": [0.53, 0.96, 3.8, 5.3, 6.4], "bonds_at_the_saddle": "C–H 1.59 Å", "log10_prefactor": 13.8}, {"step": "CH3NC* → CH3N* + C*", "times": "3", "rev-vdW-DF2": [-1.12, 0.8, 5.3, 6.7, 7.7], "r²SCAN+rVV10": [-1.26, 0.82, 5.0, 6.5, 7.6], "optB88-vdW": [-1.23, 0.74, 5.9, 7.2, 8.1], "RPBE": [-1.06, 0.84, 4.9, 6.4, 7.4], "bonds_at_the_saddle": "C–N 1.91 Å", "log10_prefactor": 13.7}, {"step": "CH3N* → CH2N* + H*", "times": "3", "rev-vdW-DF2": [0.24, 0.92, 4.4, 5.8, 6.9], "r²SCAN+rVV10": [0.19, 0.95, 4.0, 5.5, 6.6], "optB88-vdW": [0.31, 0.99, 3.7, 5.2, 6.3], "RPBE": [0.41, 1.07, 2.8, 4.5, 5.7], "bonds_at_the_saddle": "C–H 1.67 Å", "log10_prefactor": 13.9}, {"step": "CH2N* → HCN* + H*", "times": "3", "rev-vdW-DF2": [0.21, 0.83, 5.4, 6.7, 7.7], "r²SCAN+rVV10": [0.2, 0.9, 4.7, 6.2, 7.2], "optB88-vdW": [0.21, 0.86, 5.1, 6.5, 7.4], "RPBE": [0.28, 0.91, 4.6, 6.1, 7.1], "bonds_at_the_saddle": "C–H 1.67 Å", "log10_prefactor": 14.1}, {"step": "HCN* → CH* + N*", "times": "3", "rev-vdW-DF2": [-1.09, 0.76, 5.4, 6.7, 7.7], "r²SCAN+rVV10": [-1.34, 0.71, 5.9, 7.2, 8.1], "optB88-vdW": [-1.13, 0.79, 5.0, 6.4, 7.4], "RPBE": [-1.08, 0.72, 5.8, 7.1, 8.0], "bonds_at_the_saddle": "C–N 1.85 Å", "log10_prefactor": 13.4}, {"step": "CH* → C* + H*", "times": "3", "rev-vdW-DF2": [0.19, 1.5, -1.5, 1.1, 2.9], "r²SCAN+rVV10": [0.19, 1.67, -3.3, -0.5, 1.6], "optB88-vdW": [0.15, 1.51, -1.6, 1.0, 2.8], "RPBE": [0.3, 1.57, -2.3, 0.4, 2.3], "bonds_at_the_saddle": "C–H 1.61 Å", "log10_prefactor": 14.2}, {"step": "2 H* → H2*", "times": "9", "values": "as above"}, {"step": "H2* → H2(g)", "times": "9", "values": "as above"}]}, "by_thermodynamics": {"about": "Each reactant's most favourable overall reaction by itself or with the film, whatever its rate, among the calculated solids and this network's gases, by rev-vdW-DF2's free energy at 300 °C.", "Ti(N(CH3)2)3Cp": {"reaction": "13/3 TiSi2(s) + Ti(N(CH3)2)3Cp(g) → 26/3 SiC(s) + 7/3 TiC(s) + 3 TiN(s) + 23/2 H2(g)", "electronic energy, and free energy at 200, 300 and 400 °C with each gas at 1 bar, in eV": {"rev-vdW-DF2": [-9.27, -16.82, -17.86, -18.92], "r²SCAN+rVV10": [-10.16, -17.71, -18.75, -19.81], "optB88-vdW": [-10.76, -18.32, -19.36, -20.41], "RPBE": [-4.44, -11.99, -13.03, -14.09]}, "agreement": "The functionals agree on the sign at 300 °C, where they differ by up to 6.33 eV, or 37% of its mean size."}, "SiH3CH3": {"reaction": "SiH3CH3(g) → SiC(s) + 3 H2(g)", "electronic energy, and free energy at 200, 300 and 400 °C with each gas at 1 bar, in eV": {"rev-vdW-DF2": [-0.01, -1.2, -1.38, -1.57], "r²SCAN+rVV10": [0.08, -1.11, -1.29, -1.48], "optB88-vdW": [0.03, -1.17, -1.35, -1.53], "RPBE": [0.6, -0.59, -0.77, -0.96]}, "agreement": "The functionals agree on the sign at 300 °C, where they differ by up to 0.61 eV, or 51% of its mean size."}}, "decomposition_in_the_gas": {"method": "Single points in Gaussian bases in our DFT code, on PBE0-D3(BJ) structures, for the single steps that a search with the learned potential OrbMol-v2 found likeliest. Saddles have transition-state theory's rates, and bonds that break without one a ceiling, from rejoining at every collision. The rates are for 10 Pa of the vapour in 100 Pa of N2, and are forward ones alone, so less is lost where the products rejoin. Surfaces, chains and routes of several steps aren't counted, and can be far faster. Against 5 measured rates of silanes' and aluminium alkyls' eliminations at high pressure, the rates were off by a mean factor of 18.1 in ωB97M-V, 19.8 in PBE0-D3(BJ) and 86.0 in r²SCAN-D4. As free-energy barriers, in ωB97M-V, 8 differences between them of over 0.2 eV (0.68 on average) were 29% off, and 100% had the right sign. So ωB97M-V missed our pass mark (tenfold, with differences under 50% off and 85% right in sign). No transition metal's rate was checked, nor the slowing at low pressure. These rates aren't in the simulation.", "Ti(N(CH3)2)3Cp": {"fastest_at_400_°C": "Ti(N(CH3)2)3Cp → Ti(CH3NCH2)(N(CH3)2)Cp + HN(CH3)2", "log10 of the calculated channels' forward rate per second at 200, 300 and 400 °C": {"ωB97M-V": [-1.6, 0.9, 2.6], "PBE0-D3(BJ)": [-0.1, 2.1, 3.7], "r²SCAN-D4": [-0.2, 2.0, 3.6], "ωB97M(2)": [-1.1, 1.2, 2.9], "CCSD(T)": [-1.4, 1.0, 2.8]}}, "SiH3CH3": {"fastest_at_400_°C": "SiH3CH3 → SiHCH3 + H2", "doubts": ["This molecule is one of the check's. At 915 °C and high pressure, ωB97M-V's rate for single molecules is 1.8 times too slow."], "log10 of the calculated channels' forward rate per second at 200, 300 and 400 °C": {"ωB97M-V": [-14.1, -9.2, -5.7], "PBE0-D3(BJ)": [-12.9, -8.2, -4.9], "r²SCAN-D4": [-12.6, -7.9, -4.7], "ωB97M(2)": [-15.1, -10.0, -6.4], "CCSD(T)": [-14.6, -9.5, -6.0]}}}}, "simulated_growth": {"about": "Simulated every 25 °C. Growth is the metal's atoms a nm² in the last cycle, and counts from 0.15. It's unlimited, as in chemical vapour deposition, if it's over 30 or if a dose of the precursor by itself still deposits over a quarter as much after 200 to 1,900 s of it, on the shared steps, which lack any traps or routes that this cycle's add. That deposit may then still be changing, by tenfold or more. What one reactant deposits otherwise is named at about that share, and etching is a net loss of the metal. Such rates assume an endless supply of gas. Self-limited growth needn't be saturated, since the cycle may clear the residues that stop a reactant by itself. A window is where growth is self-limited, the metal's share of the deposit is within 9 at.% of the film's, the precursor doesn't go on depositing with its residues, and no foreign solid is named. One is named only if it's favoured at the end of every dose (in unlimited growth, of the precursor's), among the elements and the incomplete set of compounds, nearly all binary, that were calculated. The face also has to hold over one atom a nm² of each of its foreign elements, even if only in whole ligands, so a solid may be favoured within a window too. Of several, the one that gains most for each of its atoms is named, though another may be more stable. All four functionals put every checked deposition from a halide, a carbonyl or RuO4 too far uphill, by about half of its enthalpy's mean size, so a lack of growth, or etching, may be false even where they agree.", "doubt": "The precursor's carbon has no sink in the model's main runs, so any that stays shuts the face, and limits the growth by assumption. A lack of deposition by the precursor alone, or a window's upper end, is therefore no sign that it's stable. In the other limit, if its carbon can also become graphite with no barrier, which may be too easy, the precursor alone first goes on depositing at 575 °C in rev-vdW-DF2. Only bare C atoms and chains become graphite, so any other fragments can jam the face, and delay that by over 100 K.", "rev-vdW-DF2": {"outcomes": {"50 °C": "no growth of TiSi2, with solid Si3N4 favoured", "75 to 100 °C": "no growth of TiSi2, with solid TiN favoured", "125 to 175 °C": "no growth of TiSi2, with solid C favoured", "200 to 650 °C": "no growth of TiSi2, with solid SiC favoured"}, "°C": [100, 150, 200, 250, 300, 350, 400], "Ti in a cycle": [0, 0, 0, 0, 0, 0, 0], "Si in a cycle": [0, 0, 0, 0, 0, 0, 0], "Ti from the precursor alone, with no sink for its carbon": [0, 0, 0, 0, 0, 0, 0], "Ti from the precursor alone, if its residues can form solids, and its carbon graphite, with no barrier": [0, 0, 0, 0, 0, 0, 0], "C left in broken ligands by its first dose": [4.9, 4.3, 3.0, 2.3, 2.1, 2.1, 2.5], "at_400_°C_where_the_cycles_give_no_growth": {"left_on_each_nm2": {"Si*": 15, "CHCC*": 4.6, "C2*": 0.39, "Ti(cyclo[CCHCHCHCH])*": 0.2}, "most_limiting_step": "None was confirmed. Making Ti(cyclo[CCHCHCHCH])* → Ti* + cyclo[CCHCHCHCH]* ten times faster both ways raises the growth a few cycles later from 0.00088 to 0.0065, the most of 11 tried that pile up no residue, but that gain fades. Over the last 20 of 200 more cycles the mean growth is 1.8e-06 with that haste, and 0.00038 without. No other step was followed so long."}}, "r²SCAN+rVV10": {"outcomes": {"50 to 75 °C": "no growth of TiSi2, with solid TiN favoured", "100 °C": "no growth of TiSi2, with solid Si3N4 favoured", "125 °C": "no growth of TiSi2, with solid TiN favoured", "150 to 650 °C": "no growth of TiSi2, with solid SiC favoured"}, "°C": [100, 150, 200, 250, 300, 350, 400], "Ti in a cycle": [0, 0, 0, 0, 0, 0, 0], "Si in a cycle": [0, 0, 0, 0, 0, 0, 0], "Ti from the precursor alone, with no sink for its carbon": [0, 0, 0, 0, 0, 0, 0], "Ti from the precursor alone, if its residues can form solids, and its carbon graphite, with no barrier": [0, 0, 0, 0, 0, 0, 0], "still_changing_in_the_last_cycle": "100 °C", "C left in broken ligands by its first dose": [10, 6.5, 4.8, 3.7, 3.0, 2.5, 2.4], "at_400_°C_where_the_cycles_give_no_growth": {"left_on_each_nm2": {"Si*": 15, "CHCC*": 3.9, "CCHCHC*": 0.79, "C2*": 0.35}, "most_limiting_step": "None was confirmed. Making Ti(cyclo[CCHCHCHCH])* → Ti* + cyclo[CCHCHCHCH]* ten times faster both ways raises the growth a few cycles later from 0.00025 to 0.0023, the most of 15 tried that pile up no residue, but that gain fades. Over the last 20 of 200 more cycles the mean growth is 0.00036 with that haste, and 0.0002 without. No other step was followed so long."}}, "optB88-vdW": {"outcomes": {"50 to 100 °C": "no growth of TiSi2, with solid Si3N4 favoured", "125 to 650 °C": "no growth of TiSi2, with solid SiC favoured"}, "°C": [100, 150, 200, 250, 300, 350, 400], "Ti in a cycle": [0, 0, 0, 0, 0, 0, 0], "Si in a cycle": [0, 0, 0, 0, 0, 0, 0], "Ti from the precursor alone, with no sink for its carbon": [0, 0, 0, 0, 0, 0, 0], "Ti from the precursor alone, if its residues can form solids, and its carbon graphite, with no barrier": [0, 0, 0, 0, 0, 0, 0.005], "C left in broken ligands by its first dose": [3.0, 3.7, 3.6, 2.6, 2.1, 2.0, 2.1], "at_400_°C_where_the_cycles_give_no_growth": {"left_on_each_nm2": {"Si*": 15, "CHCC*": 4.8, "C2*": 0.28, "Ti(cyclo[CCHCHCHCH])*": 0.089}, "most_limiting_step": "None was confirmed. Making Ti(cyclo[CCHCHCHCH])* → Ti* + cyclo[CCHCHCHCH]* ten times faster both ways raises the growth a few cycles later from 0.0012 to 0.0043, the most of 11 tried that pile up no residue, but that gain fades. Over the last 20 of 200 more cycles the mean growth is about 0 with that haste, and 8.2e-05 without. No other step was followed so long."}}, "RPBE": {"outcomes": {"50 to 325 °C": "no growth of TiSi2", "350 to 375 °C": "no growth of TiSi2, with solid TiC favoured", "400 °C": "no growth of TiSi2, with solid SiC favoured", "425 to 600 °C": "no growth of TiSi2, with solid C favoured", "625 to 650 °C": "no growth of TiSi2, with solid SiC favoured"}, "°C": [100, 150, 200, 250, 300, 350, 400], "Ti in a cycle": [0, 0, 0, 0, 0, 0, 0], "Si in a cycle": [0, 0, 0, 0, 0.0052, 0.014, 0.022], "Ti from the precursor alone, with no sink for its carbon": [0, 0, 0, 0, 0, 0, 0], "Ti from the precursor alone, if its residues can form solids, and its carbon graphite, with no barrier": [0, 0, 0, 0, 0, 0, 0], "still_changing_in_the_last_cycle": "400 to 425 and 550 °C", "C left in broken ligands by its first dose": [0, 0, 0, 0, 0, 0, 0], "at_400_°C_where_the_cycles_give_no_growth": {"left_on_each_nm2": {"Si*": 3.8, "C*": 3.2}, "most_limiting_step": "None was confirmed. Making SiH3CH3* → SiH2CH3* + H* ten times faster both ways raises the growth a few cycles later from 2.8e-09 to 1e-08, the most of 1 tried that pile up no residue, but that gain fades. Over the last 20 of 200 more cycles the mean growth is about 0 with that haste, and 2.7e-10 without. No other step was followed so long."}}, "rev-vdW-DF2, if every adsorbate crowds every other": {"50 to 225 °C": "no growth of TiSi2, with solid C favoured", "250 to 350 °C": "no growth of TiSi2, with solid SiC favoured", "375 to 650 °C": "no growth of TiSi2"}}, "one_simulated_cycle": {"about": "Cycle 100 of rev-vdW-DF2's simulation at 400 °C, on each nm². Only the largest amounts are given.", "doses": [{"dose": "Ti(N(CH3)2)3Cp", "gases_given_off_less_taken_up": {}, "left_after_its_purge": {"Si*": 15, "CHCC*": 4.6, "C2*": 0.39, "Ti(cyclo[CCHCHCHCH])*": 0.2, "CCHCHC*": 0.076, "CHCCCHC*": 0.068}, "change_in_solids": {}}, {"dose": "SiH3CH3", "gases_given_off_less_taken_up": {}, "left_after_its_purge": {"Si*": 15, "CHCC*": 4.6, "C2*": 0.39, "Ti(cyclo[CCHCHCHCH])*": 0.2, "CCHCHC*": 0.077, "CHCCCHC*": 0.069}, "change_in_solids": {}}]}, "simulated_window_up_to_400_°C": {"rev-vdW-DF2": "none", "r²SCAN+rVV10": "none", "optB88-vdW": "none", "RPBE": "none", "agreement": "No functional has one.", "rev-vdW-DF2, if every adsorbate crowds every other": "none"}}